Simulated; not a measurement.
{"material": "amorphous SiO₂/largely crystalline HfO₂ with an oxide layer of 75% Tc and 25% Nb", "family": "dipole layers between amorphous silica and largely crystalline hafnia", "design": {"dopant": "Nb", "codopant": "Tc", "share": 75}, "added_cations_1e14_per_cm2": {"Nb": 1.81, "Tc": 5.44}, "method": "Learned potentials made this structure. NEP89 quenched the two films, and PET-MAD relaxed them, and then, with every mass set to 25 u, melted the middle of the stack at 5000 K, held it at 3200 K for 4.5 ps, cooled it to 1400 K in 9 ps and then to 100 K, and relaxed it. r²SCAN at 500 eV (PAW, Γ point, dipole correction) then relaxed it for up to 12 steps, towards 0.12 eV/Å. Atoms tagged 0 stayed where the potentials put them, and those tagged 2 moved as one body. The undoped stacks' and crystalline oxides' values were calculated beforehand in the DFT code, with the same PAW files. A threshold shift is the vacuum step of a blank, which is the same stack with a layer of HfO₂, less this stack's. In trials with Tc alone, no chain of bonds joined the silica to the hafnia in 8 of 11 cells. The shift of such a cell is that of two separate faces with the oxide between them, and not of a bonded gate stack.", "check_against_measurements": "This method missed its check: for six elements, differences between mean shifts were 0.32 V off, where 0.25 was allowed and predicting no change gives 0.44. That supports a large change's direction, and not its size. The other quantities are unchecked. No measured shift was compared for Nb. No measured shift was compared for Tc.", "limits": "There is no silicon channel, gate metal or fixed charge, and the layer was put at the interface by hand. The potentials have no explicit long-range electrostatics. PET-MAD's energies favour large dipoles more than r²SCAN's do, so it probably exaggerates differences between layers. The slab's free faces can set its gap. The melt's height is fixed by an assumed volume for each oxide, which the added thickness mostly repeats.", "note": "This is one small glass. Its step scatters from glass to glass by 0.6 to 1.2 V, depending on the layer, so only the mean of many is a prediction. A state's shares are as the DFT code divides it among the atoms, and another division would give other shares.", "zero_of_the_shifts": "The blank only adds HfO₂ to HfO₂, which should shift nothing, yet its vacuum step lies 0.26 ± 0.05 V from that of the stack with no layer, for an unknown cause. So the zero of these shifts is unsure by about that much, and those from the blank were mostly more negative than the measured ones.", "left_out_of_the_mean_because": "the gap was under 0.2 eV", "r2SCAN": {"vacuum_step_hafnia_less_silica_eV": 0.584, "slab_gap_eV": 0.037, "highest_filled_state_shares": {"Si": 0.0, "O": 0.96, "Hf": 0.04, "Tc": 0.0, "Nb": 0.0}, "lowest_empty_state_shares": {"Si": 0.01, "O": 0.5, "Hf": 0.0, "Tc": 0.49, "Nb": 0.0}, "threshold_shift_V": -2.11, "largest_force_left_eV_per_angstrom": 0.805, "dopants": {"Nb": {"effective_coordination_number": 4.43, "oxygen_bond_angstrom": 1.911, "share_of_its_oxygens_on_Si": 0.0, "share_of_its_oxygens_on_Hf": 0.64}, "Tc": {"effective_coordination_number": 3.76, "oxygen_bond_angstrom": 1.723, "share_of_its_oxygens_on_Si": 0.08, "share_of_its_oxygens_on_Hf": 0.21}}, "Si_O_Si_bridges": 47, "oxygens_on_one_Si": 2, "O_O_bonds": 0}, "structure_from_the_learned_potentials": {"cell_angstrom": [10.5, 10.5, 32.0], "elements": "Si Si O O Si O Si O Si Si O O O O O O Si O O Si O O Si O O O O O Si O O O O Si O O Si Si O O Si O Si Si O O Si Si O O O O O O Si O O O O O O O Si O O Si O Si Si O O Si O O O Hf Hf O Hf Hf O Hf Hf O O O O O O Hf O O O O O O O O O Hf Hf O O O Hf Hf O O O Hf O O O O Hf O Hf O O Hf Hf O Hf Hf Hf Hf O O O O O Hf O Hf O O O O O Hf O O O Hf O Tc O O O O O O O O O O O O Tc Nb O O O O Nb O Tc O Tc Tc O O O O O O O Tc", "tags": "1010111100011110001000011011000000011001111000111010100111000110000100011122122211121221221112212221211211121222212111221211212111222211212111221111111111111111111111111111111111", "positions_angstrom": [[0.777, 3.894, 11.976], [3.743, 7.962, 6.282], [9.234, 7.782, 12.804], [6.683, 7.696, 8.177], [10.112, 6.64, 12.033], [1.291, 7.972, 9.528], [6.242, 9.656, 12.176], [2.712, 5.637, 9.358], [7.82, 4.75, 7.335], [2.595, 2.684, 7.612], [5.491, 1.182, 6.449], [2.507, 0.781, 12.633], [4.885, 5.419, 12.615], [5.159, 0.164, 12.881], [6.04, 9.835, 10.552], [7.615, 5.301, 8.854], [2.109, 6.927, 8.592], [10.08, 1.79, 8.448], [3.742, 7.515, 11.772], [6.416, 6.373, 9.062], [4.412, 10.348, 8.411], [3.906, 3.559, 7.931], [4.159, 0.345, 6.874], [7.802, 9.986, 12.51], [5.993, 8.107, 12.703], [9.396, 4.462, 7.172], [4.351, 2.742, 12.709], [4.23, 1.159, 10.658], [6.806, 7.455, 6.566], [1.114, 6.364, 7.46], [6.284, 1.548, 8.945], [2.072, 2.208, 9.048], [2.573, 7.153, 5.43], [4.028, 4.717, 9.052], [5.128, 5.672, 8.399], [0.325, 3.53, 10.446], [10.165, 8.078, 9.662], [6.64, 1.864, 7.38], [7.368, 5.939, 6.31], [2.344, 4.386, 12.064], [0.913, 0.988, 12.345], [10.298, 5.109, 12.493], [9.273, 9.354, 12.251], [9.496, 8.738, 6.638], [3.752, 9.564, 5.982], [1.523, 3.654, 6.938], [4.044, 1.205, 12.267], [0.594, 2.126, 9.653], [4.443, 4.091, 10.468], [0.493, 5.216, 5.242], [6.12, 6.671, 10.61], [6.892, 3.44, 7.102], [0.519, 2.513, 12.817], [9.544, 8.254, 8.199], [1.056, 6.641, 5.868], [9.758, 6.692, 10.453], [9.621, 9.24, 10.654], [0.637, 0.95, 10.748], [3.296, 7.754, 7.847], [2.926, 1.389, 6.721], [8.011, 1.134, 6.982], [10.434, 10.304, 12.924], [3.977, 4.157, 12.022], [10.473, 7.84, 5.685], [5.292, 7.533, 5.95], [9.605, 1.288, 6.954], [10.063, 10.273, 6.572], [5.271, 0.464, 9.639], [0.107, 3.94, 6.234], [7.954, 8.522, 6.095], [10.096, 2.412, 5.846], [5.264, 6.865, 11.951], [5.244, 7.194, 17.592], [8.436, 2.143, 22.513], [1.873, 3.981, 24.941], [8.592, 0.48, 26.323], [1.853, 9.193, 21.423], [4.591, 7.485, 24.747], [3.346, 0.482, 26.332], [6.007, 2.231, 25.222], [7.178, 2.423, 19.468], [10.344, 0.575, 19.393], [1.807, 2.238, 21.535], [9.843, 3.984, 24.736], [0.419, 2.246, 23.135], [9.842, 0.483, 24.74], [4.642, 2.235, 26.699], [5.77, 9.23, 22.991], [4.592, 0.486, 24.744], [0.759, 5.732, 25.222], [3.233, 2.23, 22.964], [0.142, 4.467, 15.35], [6.983, 9.132, 19.037], [9.84, 7.483, 24.737], [1.872, 7.484, 24.942], [2.006, 3.567, 17.327], [9.89, 2.234, 26.696], [7.45, 9.233, 26.746], [7.449, 5.728, 26.751], [7.098, 9.139, 21.236], [6.006, 9.232, 25.224], [9.235, 10.357, 17.799], [5.744, 5.752, 23.05], [2.199, 2.232, 26.758], [9.601, 7.459, 22.606], [9.567, 0.397, 22.654], [3.014, 7.558, 21.068], [2.2, 9.232, 26.757], [0.487, 9.214, 23.076], [3.344, 7.482, 26.334], [7.121, 0.482, 24.931], [4.592, 3.989, 24.747], [1.872, 0.482, 24.944], [3.264, 9.263, 22.909], [0.759, 2.232, 25.226], [5.733, 2.236, 23.094], [7.047, 5.79, 21.31], [9.688, 2.488, 19.055], [9.891, 9.228, 26.697], [8.595, 7.478, 26.323], [9.676, 4.012, 22.597], [7.448, 2.229, 26.745], [4.476, 0.474, 22.622], [4.4, 7.489, 22.583], [0.758, 9.231, 25.225], [1.74, 5.88, 21.292], [7.122, 3.982, 24.932], [6.586, 0.818, 17.331], [2.786, 6.323, 14.326], [6.064, 0.575, 21.201], [7.118, 7.48, 24.939], [3.344, 3.982, 26.333], [9.89, 5.729, 26.694], [8.595, 3.979, 26.321], [0.457, 5.766, 23.069], [1.588, 1.853, 19.438], [4.641, 5.733, 26.708], [8.28, 7.448, 21.011], [2.198, 5.732, 26.753], [4.387, 3.963, 22.659], [2.59, 0.427, 17.152], [8.378, 4.086, 20.939], [4.643, 9.234, 26.703], [6.004, 5.73, 25.23], [2.465, 3.171, 14.622], [3.052, 0.495, 18.765], [5.854, 3.952, 21.25], [7.334, 9.007, 16.216], [0.515, 7.524, 21.152], [5.732, 4.929, 16.136], [2.643, 9.002, 14.022], [3.114, 0.488, 21.07], [4.572, 4.708, 18.423], [3.215, 3.697, 20.889], [9.67, 5.126, 18.788], [0.379, 1.754, 15.803], [5.789, 7.477, 21.096], [0.578, 0.534, 21.348], [8.574, 3.858, 18.818], [3.062, 3.986, 18.913], [2.043, 5.466, 19.347], [1.474, 9.798, 19.344], [8.411, 9.224, 22.84], [4.169, 9.756, 18.979], [6.937, 2.348, 21.254], [7.717, 6.483, 16.901], [7.511, 9.949, 17.586], [8.445, 5.706, 22.83], [2.592, 7.549, 13.221], [1.213, 3.225, 15.751], [4.008, 1.962, 18.844], [1.096, 7.346, 12.242], [3.223, 5.667, 22.701], [8.086, 3.685, 17.226], [8.762, 0.048, 20.656], [0.674, 3.99, 21.27], [7.037, 5.223, 19.14], [6.249, 5.858, 17.441]]}, "structure_after_r2SCAN": {"cell_angstrom": [10.5, 10.5, 32.0], "elements": "Si Si O O Si O Si O Si Si O O O O O O Si O O Si O O Si O O O O O Si O O O O Si O O Si Si O O Si O Si Si O O Si Si O O O O O O Si O O O O O O O Si O O Si O Si Si O O Si O O O Hf Hf O Hf Hf O Hf Hf O O O O O O Hf O O O O O O O O O Hf Hf O O O Hf Hf O O O Hf O O O O Hf O Hf O O Hf Hf O Hf Hf Hf Hf O O O O O Hf O Hf O O O O O Hf O O O Hf O Tc O O O O O O O O O O O O Tc Nb O O O O Nb O Tc O Tc Tc O O O O O O O Tc", "tags": "1010111100011110001000011011000000011001111000111010100111000110000100011122122211121221221112212221211211121222212111221211212111222211212111221111111111111111111111111111111111", "positions_angstrom": [[0.773, 3.872, 11.989], [3.743, 7.962, 6.282], [9.274, 7.784, 12.802], [6.683, 7.696, 8.177], [10.145, 6.613, 12.083], [1.299, 7.979, 9.519], [6.273, 9.672, 12.175], [2.714, 5.638, 9.348], [7.82, 4.75, 7.335], [2.595, 2.684, 7.612], [5.491, 1.182, 6.449], [2.532, 0.747, 12.593], [4.864, 5.443, 12.576], [5.179, 0.177, 12.865], [6.044, 9.838, 10.549], [7.615, 5.301, 8.854], [2.109, 6.927, 8.592], [10.08, 1.79, 8.448], [3.762, 7.644, 11.861], [6.416, 6.373, 9.062], [4.412, 10.348, 8.411], [3.906, 3.559, 7.931], [4.159, 0.345, 6.874], [7.83, 10.006, 12.491], [6.055, 8.12, 12.696], [9.396, 4.462, 7.172], [4.29, 2.762, 12.743], [4.258, 1.195, 10.659], [6.806, 7.455, 6.566], [1.114, 6.364, 7.46], [6.284, 1.548, 8.945], [2.072, 2.208, 9.048], [2.573, 7.153, 5.43], [4.028, 4.717, 9.052], [5.128, 5.672, 8.399], [0.324, 3.512, 10.454], [10.172, 8.068, 9.672], [6.64, 1.864, 7.38], [7.368, 5.939, 6.31], [2.328, 4.411, 12.051], [0.938, 0.971, 12.332], [10.266, 5.061, 12.497], [9.292, 9.348, 12.254], [9.496, 8.738, 6.638], [3.752, 9.564, 5.982], [1.523, 3.654, 6.938], [4.057, 1.217, 12.27], [0.595, 2.118, 9.659], [4.427, 4.082, 10.468], [0.493, 5.216, 5.242], [6.079, 6.696, 10.595], [6.892, 3.44, 7.102], [0.574, 2.486, 12.821], [9.544, 8.254, 8.199], [1.056, 6.641, 5.868], [9.818, 6.684, 10.484], [9.617, 9.23, 10.649], [0.647, 0.934, 10.736], [3.296, 7.754, 7.847], [2.926, 1.389, 6.721], [8.011, 1.134, 6.982], [10.468, 10.286, 12.91], [3.951, 4.174, 12.022], [10.473, 7.84, 5.685], [5.292, 7.533, 5.95], [9.605, 1.288, 6.954], [10.063, 10.273, 6.572], [5.274, 0.466, 9.645], [0.107, 3.94, 6.234], [7.954, 8.522, 6.095], [10.096, 2.412, 5.846], [5.268, 6.904, 11.966], [4.893, 9.216, 18.35], [8.132, 4.15, 22.995], [1.548, 5.975, 25.384], [8.268, 2.474, 26.765], [1.552, 11.203, 21.858], [4.267, 9.48, 25.19], [3.021, 2.476, 26.775], [5.682, 4.225, 25.665], [6.884, 4.508, 19.936], [9.982, 2.568, 19.822], [1.533, 4.204, 21.934], [9.519, 5.978, 25.179], [0.128, 4.234, 23.562], [9.518, 2.477, 25.183], [4.317, 4.229, 27.141], [5.451, 11.226, 23.436], [4.267, 2.48, 25.187], [0.435, 7.726, 25.665], [2.907, 4.213, 23.422], [0.535, 6.503, 15.291], [6.567, 11.235, 19.524], [9.516, 9.477, 25.18], [1.548, 9.478, 25.385], [2.014, 5.574, 17.52], [9.566, 4.228, 27.139], [7.126, 11.227, 27.189], [7.125, 7.722, 27.194], [6.77, 11.141, 21.705], [5.682, 11.226, 25.667], [8.88, 12.258, 18.246], [5.417, 7.752, 23.514], [1.875, 4.226, 27.2], [9.302, 9.473, 23.047], [9.265, 2.409, 23.103], [2.703, 9.576, 21.482], [1.876, 11.227, 27.2], [0.182, 11.222, 23.509], [3.02, 9.476, 26.777], [6.797, 2.476, 25.374], [4.267, 5.983, 25.19], [1.547, 2.476, 25.387], [2.943, 11.243, 23.352], [0.435, 4.226, 25.669], [5.423, 4.219, 23.537], [6.768, 7.789, 21.811], [9.341, 4.457, 19.393], [9.567, 11.222, 27.14], [8.271, 9.472, 26.766], [9.434, 6.022, 23.044], [7.124, 4.224, 27.188], [4.149, 2.464, 23.063], [4.077, 9.463, 23.014], [0.434, 11.225, 25.668], [1.426, 7.901, 21.643], [6.798, 5.976, 25.375], [6.357, 2.968, 17.848], [3.224, 6.534, 14.401], [5.74, 2.584, 21.656], [6.794, 9.474, 25.381], [3.02, 5.976, 26.776], [9.566, 7.723, 27.136], [8.27, 5.973, 26.764], [0.174, 7.773, 23.487], [1.263, 3.816, 19.806], [4.317, 7.727, 27.151], [7.971, 9.47, 21.477], [1.874, 7.727, 27.196], [4.086, 5.932, 23.092], [2.143, 2.368, 17.455], [8.131, 6.078, 21.418], [4.319, 11.228, 27.146], [5.68, 7.724, 25.672], [2.134, 4.262, 14.996], [2.638, 2.418, 19.063], [5.612, 5.954, 21.758], [6.78, 11.12, 16.68], [0.197, 9.535, 21.563], [5.563, 7.256, 16.586], [2.514, 9.109, 14.053], [2.8, 2.458, 21.507], [4.43, 6.612, 18.855], [3.056, 5.509, 21.258], [9.433, 7.134, 19.41], [-0.201, 4.088, 16.521], [5.485, 9.462, 21.562], [0.247, 2.536, 21.754], [8.297, 5.899, 19.305], [2.92, 5.879, 19.314], [1.866, 7.341, 19.758], [1.122, 11.789, 19.741], [8.106, 11.245, 23.287], [3.761, 11.698, 19.306], [6.656, 4.324, 21.724], [7.443, 8.809, 17.678], [7.121, 12.005, 18.059], [8.164, 7.713, 23.302], [2.624, 7.627, 13.314], [1.104, 5.084, 16.089], [3.646, 3.876, 19.112], [1.172, 7.205, 12.335], [2.917, 7.62, 23.025], [7.759, 5.918, 17.716], [8.41, 2.111, 21.11], [0.449, 5.976, 21.713], [6.774, 7.275, 19.692], [6.003, 8.006, 18.036]]}, "run_times": ["melt and quench of 2 cells with the learned potential PET-MAD, 64 runs (178 atoms): 2,289 to 5,426 s each on 4 vCPUs (AMD EPYC, Intel Xeon).", "r²SCAN relaxation, 127 runs (178 atoms): 216 to 880 s each on 16 vCPUs (AMD EPYC, Intel Xeon).", "HSE06 single point, 4 runs (178 atoms): 954 to 1,669 s each on 16 vCPUs (AMD EPYC, Intel Xeon)."]}